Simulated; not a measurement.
{"formula": "VRhIrZn", "space_group": "F-43m", "property": "Mössbauer parameters", "of": {"nucleus": "193Ir"}, "method": {"name": "r²SCAN", "program": "dft", "known_error": "In our tests its isomer shifts missed 7 measured ones by 0.12 mm/s on average, of a range of 2.5, but none was in an alloy."}, "notes": ["The parameters are for atoms at rest. They are calculated with harder PAW data than usual. Velocities are for the γ ray of 73 keV.", "The hyperfine field rests on the calculated magnetic order, leaves out its orbital and dipolar parts, which can be as large, and isn't given as a value. It has hardly been tested at this nucleus, and may be several times off.", "The isomer shift is against Ir metal, from the density at the nucleus by a straight line that is fitted to the measured shifts of 7 sites. So few sites make the known error itself unsure, and five of them are complex ions, which we calculated in salts of our own choice.", "The values leave out spin–orbit coupling.", "The remaining notes are on the crystal's structure and ground state.", "r²SCAN can give a metal moments that are too large, or that the real one lacks, and can choose the wrong order."], "values": {"sites": {"Ir": {"isomer_shift_mm_per_s": 0.39, "quadrupole_splitting_mm_per_s": 0, "contact_hyperfine_field_T": null}}}, "structure": {"cell": {"a": 6.003}, "sites": [["V", "4a", 0, 0, 0], ["Rh", "4c", 0.25, 0.25, 0.25], ["Ir", "4d", 0.75, 0.75, 0.75], ["Zn", "4b", 0.5, 0.5, 0.5]], "relaxed_in": "r²SCAN", "starting_structure": "a calculated one from the Alexandria database"}, "ground_state": {"method": "r²SCAN", "program": "dft", "energy_above_hull_meV_per_atom": 78, "magnetic_order": "ferromagnetic"}, "notes_on_the_results": {"notes": ["At Ir the calculation gives a contact hyperfine field of +34.8 T, counted as positive along the crystal's net spin moment.", "By Löwdin's projections, Ir's d orbitals hold 8.16 electrons. These counts move charge from anions to cations, so they compare only between sites with like neighbours, and to about 0.03 electron."]}, "run_times": {"this_property": ["r²SCAN single point with electric field gradients (4 atoms, 26×26×26 k-mesh, spin-polarised, 800 eV cutoff): 3.0 min on 16 vCPUs (Intel Xeon).", "r²SCAN single point with electric field gradients (4 atoms, 19×19×19 k-mesh, spin-polarised, 800 eV cutoff): 4.0 min on 4 vCPUs (Intel Xeon).", "r²SCAN single point (4 atoms, 16×16×16 k-mesh, spin-polarised): 76 s on 4 vCPUs (Intel Xeon).", "Together these used 69 vCPU-minutes."]}}